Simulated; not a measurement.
{"formula": "LaMg2InSn", "space_group": "Cmcm", "property": "relaxed structure and formation energy", "method": {"name": "r²SCAN", "program": "dft", "known_error": "On alloys and other crystals with few anions or none in our tests, it missed measured formation enthalpies by 0.05 eV per atom and volumes by 1.5% on average. Its competing phases and elements may have used any of our builds. Put on one zero, their energies agreed within 0.13 meV per atom in nine of ten, but about one magnetic run in fifty ended in another state."}, "notes": ["A learned potential took the relaxation's first steps, and DFT finished it. No distortion of lower symmetry was looked for, except any that an order of spins or orbitals brings, so the crystal may be unstable against one.", "The values with spin–orbit coupling rest on a further run, with no atom moved. All the others leave it out.", "The hull is built from a list of measured and predicted phases of these elements, in the same method. Most of those were relaxed by a learned potential and then loosely by DFT, which in a few left the potential's cell as it was.", "The states at the Fermi level are averaged over about 0.1 eV.", "Our list of phases has no other structure of this formula, so none was compared.", "r²SCAN puts grey tin, the reference for Sn, about 0.1 eV per atom too far below white tin, the metal (against the real difference in Mehl et al., arXiv:2010.07168). So a metal's formation energy can be about 0.1 eV too high for each Sn atom, as our fit to measured intermetallics also finds, with a wide scatter. That changes its energy above the hull only where elemental Sn is a competing phase."], "values": {"formation_energy_eV_per_atom": -0.426, "energy_above_hull_meV_per_atom": 101, "cohesive_energy_eV_per_atom": 3.03, "band_gap_eV": 0.0, "states_at_fermi_level_per_eV_per_atom": 0.34, "unenhanced_sommerfeld_coefficient_mJ_per_K2_per_mol_of_atoms": 0.81, "density_g_per_cm3": 5.31, "volume_Å3_per_atom": 26.33, "magnetic_order": "none", "formation_energy_with_spin_orbit_eV_per_atom": -0.428, "band_gap_with_spin_orbit_eV": 0.0, "states_at_fermi_level_with_spin_orbit_per_eV_per_atom": 0.34, "dimensions_of_bonding": 3, "is_polar": false, "nearest_neighbours_Å": {"Mg–Mg": 2.94, "Mg–Sn": 2.98, "In–Sn": 3.07, "La–Sn": 3.2}, "neighbours": {"La": "3 Sn (1 at 3.20 and 2 at 3.44 Å), 4 In at 3.46 Å and 8 Mg (2 at 3.61, 4 at 3.76 and 2 at 3.86 Å)", "Mg": "3 Mg (2 at 2.94 and 1 at 3.18 Å), 3 Sn (2 at 2.98 and 1 at 3.45 Å), 3 In (1 at 3.13 and 2 at 3.67 Å) and 4 La (1 at 3.61, 2 at 3.76 and 1 at 3.86 Å)", "In": "2 Sn at 3.07 Å, 6 Mg (2 at 3.13 and 4 at 3.67 Å) and 4 La at 3.46 Å", "Sn": "6 Mg (4 at 2.98 and 2 at 3.45 Å), 2 In at 3.07 Å and 3 La (1 at 3.20 and 2 at 3.44 Å)"}, "lowest_mixture_of_other_formulas": [{"formula": "La4Mg7Sn6", "space_group": "C2/m", "share_of_atoms": 0.469, "formation_energy_eV_per_atom": -0.622, "structure_is_by_analogy": true}, {"formula": "LaMg2In2", "space_group": "I4/mmm", "share_of_atoms": 0.345, "formation_energy_eV_per_atom": -0.46, "structure_is_from": "OQMD"}, {"formula": "Mg2Sn", "space_group": "Fm-3m", "share_of_atoms": 0.103, "formation_energy_eV_per_atom": -0.26, "structure_is_from": "the Materials Project"}, {"formula": "LaIn3", "space_group": "P6_3/mmc", "share_of_atoms": 0.083, "formation_energy_eV_per_atom": -0.598, "structure_is_by_analogy": true}], "energy_above_that_mixture_meV_per_atom": 101}, "structure": {"cell": {"a": 4.792, "b": 11.338, "c": 9.691}, "sites": [["La", "4c", 0, 0.4482, 0.25], ["Mg", "8f", 0, 0.2658, 0.5859], ["In", "4a", 0, 0, 0], ["Sn", "4c", 0, 0.1658, 0.25]], "relaxed_in": "r²SCAN", "before_relaxation": {"source": "a calculated one from the Alexandria database", "space_group": "Cmcm", "cell": {"a": 4.784, "b": 11.345, "c": 9.787}, "sites": [["La", "4c", 0, 0.4467, 0.25], ["Mg", "8f", 0, 0.2675, 0.5859], ["In", "4a", 0, 0, 0], ["Sn", "4c", 0, 0.1637, 0.25]]}}, "notes_on_the_results": {"notes": ["The formation energy is relative to double hcp La, hcp Mg, tetragonal In and grey Sn.", "No lower state came from starting with parallel or opposed spins."]}, "run_times": {"relaxation_and_ground_state": ["The learned potential PET-MAD, first guess at the structure, which DFT may not use (10 atoms): 13 s on 4 vCPUs (Intel Xeon).", "r²SCAN single point, 6 runs (10 atoms): from 15 s (144 k-points, light settings) to 41 s (144 k-points, spin-polarised, light settings) on 4 vCPUs, summing to 2.6 min.", "r²SCAN single point, 4 runs (20 atoms, 72 k-points, spin-polarised, light settings): 6 to 21 s each on 16 vCPUs, summing to 50 s.", "r²SCAN relaxation (10 atoms, 144 k-points, 6 steps): 12 s on 16 vCPUs (Intel Xeon).", "r²SCAN single point with band energies (10 atoms, 160 k-points, bands at 160 k-points): 19 s on 16 vCPUs (Intel Xeon).", "r²SCAN single point with density of states (10 atoms, 108 k-points, 864-point k-mesh for the density of states): 10 s on 16 vCPUs (Intel Xeon).", "r²SCAN+SOC single point with density of states (10 atoms, 108 k-points, 864-point k-mesh for the density of states): 24 s on 16 vCPUs (AMD EPYC).", "Together these used 42 vCPU-minutes."]}}